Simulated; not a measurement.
{"formula": "ZnIn2Te4", "space_group": "I-4", "property": "barrier to an atom's migration", "of": {"atom": "Te", "mechanism": "interstitial", "path": "the easiest"}, "method": {"name": "HSE06 in a supercell, on paths from nudged elastic bands in the learned potential PET-MAD", "program": "The DFT code, with UPET 0.3.1 and ASE 3.30 for the paths", "known_error": "In our tests on 21 barriers of charged defects in insulators, nearly all of them vacancies, HSE06 missed the measured one by 0.16 eV on average and was too low in 17, where r²SCAN missed by 0.13 eV; none of those defects was neutral."}, "notes": ["The barrier is the least energy, above the lowest form of one isolated interstitial, at which the hops that were found join into an endless path. The energy to make the interstitial, its binding to other defects, and zero-point motion are left out.", "The supercell has 56 atoms and repeats every 12.3 Å, with the crystal's lattice held. The supercell is neutral, but its interstitial may pass charge to the crystal's bands, and a real one may be charged. The lattice is r²SCAN+rVV10's, and HSE06's own could give another barrier. Nothing is added to HSE06 for the dispersion forces that the ground state's method has.", "The potential's own figures and the hops' lengths come from structures that the learned potential PET-MAD relaxed and DFT didn't. The potential was trained on r²SCAN.", "HSE06 samples the supercell's whole zone with one special k-point.", "The limiting hop is that of DFT's path, and needn't be the one that sets the potential's own barrier.", "The search follows a limited number of forms and hops, and can miss a lower path.", "Fixed settings of the search for hops, unless a run says otherwise: BFGS relaxes the defect's forms to 0.015 eV/Å or for 150 steps, whichever comes first. Each hop is first relaxed halfway along, in up to 5 of the roomiest ways past the atoms in between. Only hops that may bear on a barrier, and a few more, get a band, by one of those ways. Another way gets one only if its middle lies below that band's top, so a lower way can be missed. A band starts with 5 to 9 images between its ends, and has springs of 1 eV/Å² and the improved tangent. FIRE moves it to 0.3 eV/Å or for 25 steps, and then, with its top image climbing and looser limits for the others, to 0.04 eV/Å or for 80 steps. A band that passes a resting place is split there. A top image that hasn't settled is then moved on its own, by BFGS. A hop is given up if its ends relax to other places, if over 0.12 eV/Å is left on its top image, or if an atom jumps over 2.2 Å between images. In a larger cell BFGS relaxes each form and saddle to 0.01 eV/Å or for 110 steps, with a saddle kept from moving along its unstable mode, or along its band if none is found. It counts as lost there if its fastest atom's distance to one of its 4 nearest neighbours changes by over 0.3 Å. Any band still running 120 minutes into the search is stopped, and so is any relaxation at 180 minutes.", "Fixed settings of the denser bands in PET-MAD: up to 12 hops that still have no saddle, and may decide the easiest path or the barrier that was asked for, get such bands from two starts, and keep the lower. Those have 7 to 35 images between their ends, whatever number the run has set, and springs of 5 eV/Å². FIRE moves them whole for up to 250 steps, and only then do their top images climb, by BFGS. They are given up 220 minutes into the search, and in this potential the search's other two limits on time are 180 minutes longer than usual.", "Fixed settings of DFT's correction of a hop: it takes up to 10 quasi-Newton steps, which start from the potential's force constants and move no atom over 0.2 Å. They end once the next is predicted to change the energy by under 0.02 eV, or 0.06 after the last that is allowed, and that change is added. A saddle whose first forces reach 0.15 eV/Å (rms) is also tested by a step off it, if any step is left. HSE06 takes its own such steps after the semilocal functional's, from that one's geometry and force constants wherever it has settled the cell.", "The values leave out spin–orbit coupling.", "The remaining notes are on the crystal's structure and ground state.", "The gap in r²SCAN+rVV10 is typically 20 to 30% too narrow, by our tests.", "With spin–orbit coupling a gap in r²SCAN+rVV10 is usually too narrow, so it needn't be nearer the real one than the gap without."], "caution": "Some of these results are doubtful; see the notes after them.", "structure": {"cell": {"a": 6.157, "c": 12.335}, "sites": [["Zn", "2a", 0, 0, 0], ["In", "2b", 0, 0, 0.5], ["In", "2c", 0, 0.5, 0.25], ["Te", "8g", 0.2134, 0.2648, 0.8676]], "relaxed_in": "r²SCAN+rVV10", "starting_structure": "a calculated one from the Materials Project"}, "values": {"barrier_eV": 0.52, "path_crosses_the_crystal": "in the ab plane", "hops_calculated_in_DFT": [{"between": "form A and form A", "length_Å": 0.82, "direction": "in the ab plane", "saddle_above_the_lowest_form_eV": 0.09}, {"between": "form C and form B", "length_Å": 1.14, "saddle_above_the_lowest_form_eV": 0.31}, {"between": "form D and form B", "length_Å": 1.15, "saddle_above_the_lowest_form_eV": 0.39}, {"between": "form A and form D", "atoms_move_by_Å": [1.23, 1.15], "saddle_above_the_lowest_form_eV": 0.49}, {"between": "form D and form D", "atoms_move_by_Å": [2.57, 1.71, 1.71], "saddle_above_the_lowest_form_eV": 0.52}, {"between": "form A and form C", "atoms_move_by_Å": [1.78, 1.14], "saddle_above_the_lowest_form_eV": 0.64}, {"between": "form D and form C", "length_Å": 2.05, "saddle_above_the_lowest_form_eV": 0.68}, {"between": "form D and form B", "atoms_move_by_Å": [2.29, 1.15], "saddle_above_the_lowest_form_eV": 0.68}, {"between": "form C and form B", "atoms_move_in_step": false, "atoms_move_by_Å": [2.82, 1.14], "saddle_above_the_lowest_form_eV": 0.68}, {"between": "form B and form B", "length_Å": 2.41, "saddle_above_the_lowest_form_eV": 0.68}, {"between": "form A and form C", "atoms_move_by_Å": [3.3, 1.72], "saddle_above_the_lowest_form_eV": 0.7}, {"between": "form D and form C", "atoms_move_by_Å": [3.1, 1.15, 1.14], "saddle_above_the_lowest_form_eV": 0.72}, {"between": "form B and form B", "length_Å": 3.39, "direction": "in the ab plane", "saddle_above_the_lowest_form_eV": 0.73}], "energy_above_the_lowest_form_eV": {"form A": 0.0, "form D": 0.29, "form C": 0.29, "form B": 0.31}, "neighbours_of_the_atom_that_moves_farthest": {"at_the_limiting_saddle": "3 In at 3.25 to 3.77 Å, 1 Zn at 3.73 Å, 2 Te at 2.86 to 2.92 Å and 2 more Te at 3.53 to 3.69 Å", "nearest_other_atom_there": "Te at 3.76 Å", "nearest_In_there_had_they_not_moved": "3.25 to 3.60 Å"}, "by_the_learned_potential_alone": {"barrier_without_size_correction_eV": 0.37, "energies_along_the_limiting_hop_without_size_correction_eV": [0.07, 0.12, 0.14, 0.15, 0.15, 0.23, 0.38, 0.21, 0.07], "limiting_hop_bows_by_Å": 0.5}}, "ground_state": {"method": "r²SCAN+rVV10", "program": "dft", "energy_above_hull_meV_per_atom": 0, "magnetic_order": "none"}, "notes_on_the_results": {"notes": ["As the potential relaxes it in this supercell, without DFT, the interstitial can rest in several forms. Form A is at (0.03, 0.56, 0.10), with 1 In at 2.69 Å, 2 Zn at 3.16 to 3.64 Å and 1 Te at 2.76 Å. Form B, which is 0.02 eV higher, is at (0.27, 0.02, 0.01), with 1 Zn at 2.49 Å, 3 In at 3.32 to 3.62 Å and 2 Te at 2.87 to 2.96 Å. Form C, which is 0.03 eV higher, is a pair of Te atoms 2.76 Å apart, in place of one on a site of Te. Form D, which is 0.05 eV higher, is a pair of Te atoms 2.81 Å apart, in place of one on a site of Te.", "The barrier isn't corrected for the strain between the defect and its periodic copies, which is often worth 0.1 eV. The potential's correction, from a cell of 280 atoms (23.1 Å), wasn't applied, since the potential misses HSE06's energy for a form or saddle here by over 0.2 eV. With the larger cell's energies, the potential's own barrier would go from 0.37 to 0.30 eV. No elastic band was run there, and its forms and saddles were only relaxed again, so one of them may have turned into another.", "For comparison, r²SCAN+rVV10 by the DFT code puts the limiting saddle 0.48 eV above the same form of the interstitial, in the same supercell, where HSE06 has 0.52.", "The interstitial and the saddle were both started with a spin, and ended with none.", "On the interstitial as r²SCAN+rVV10 had relaxed it, HSE06 found forces of 0.09 eV/Å (rms), and took 1 step, which moved atoms by up to 0.08 Å. On the saddle as r²SCAN+rVV10 had relaxed it, HSE06 found forces of 0.10 eV/Å (rms), and took 1 step, which moved atoms by up to 0.05 Å.", "Of 40 candidate hops, the potential has a finished band for 29. The search dropped 8 of the 40 beforehand, for lying over about 5 eV halfway or for sliding to another resting place. With no correction for the cell's size, it has the limiting hop's top at 0.38 eV. The lowest hops that this calculation left to the potential are one from form A to form C, in which 2 atoms move together, by 2.33 and 1.72 Å, with its top at 0.51 eV; one from form A to form D, in which 3 atoms move, but not in step, by 2.76, 2.06 and 1.15 Å, at 0.51 eV; one from form A to form B, in which 2 atoms move together, by 2.09 and 2.06 Å, at 0.51 eV. Those with no finished band include one from form C to form B, in which 2 atoms move, by 3.54 and 1.14 Å, whose roughly relaxed middle lies at 0.52 eV.", "HSE06's barrier was sought only for the easiest path. In the semilocal functional, the easiest path takes 0.48 eV, and joining hops into one network in all three directions takes 0.67 eV, by a calculation that rests partly on structures which only the potential relaxed.", "For such a defect a potential can be much farther from DFT than for a simple ion in a salt. To the potential this lattice is squeezed, with a mean pressure of 0.6 GPa, which can shift its own values.", "In the supercell the potential has 0.37 eV for the saddle that limits its own easiest path, and on the same structures, with no atom moved, a second potential, PET-OMat, has 0.34 eV."]}, "run_times": {"this_property": ["HSE06 single point (7 atoms, 3×3×3 k-mesh): 12 s on 16 vCPUs (AMD EPYC).", "HSE06 single point, 37 runs (57 atoms, 1 k-point, spin-polarised): 73 s to 2.4 min each on 32 vCPUs (AMD EPYC), summing to 71 min.", "r²SCAN+rVV10 single point (7 atoms, 3×3×3 k-mesh): 7 s on 4 vCPUs (Intel Xeon Platinum 8488C).", "The learned potential PET-MAD, relaxations and nudged elastic bands for an interstitial's hops, then single points of the smaller cell in PET-OMat (57 atoms, at least 29 paths, minima and saddles relaxed again with 281 atoms): 2.1 h on 16 vCPUs (AMD EPYC).", "The learned potential PET-MAD, finite-difference Hessian to precondition DFT's steps, 17 runs (57 atoms): 35 to 51 s each on 4 vCPUs (AMD EPYC), summing to 12 min.", "r²SCAN+rVV10 single point, 34 runs (57 atoms, 1 k-point, spin-polarised): 23 to 35 s each on 16 vCPUs (AMD EPYC), summing to 15 min.", "Together these used 77 vCPU-hours."]}}